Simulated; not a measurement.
{"formula": "CsCuMnSe2", "space_group": "Cmme", "property": "relaxed structure and formation energy", "method": {"name": "r²SCAN+rVV10", "program": "dft"}, "notes": ["A learned potential took the relaxation's first steps, and DFT finished it. No distortion of lower symmetry was looked for, except any that an order of spins or orbitals brings, so the crystal may be unstable against one.", "The hull is built from a list of measured and predicted phases of these elements, in the same method. Most of those were relaxed by a learned potential and then loosely by DFT, which in a few left the potential's cell as it was.", "In our tests the cohesive energies of 22 transition metals missed by 0.4 eV per atom on average, and a compound carries its elements' errors in proportion.", "The formation energy is relative to bcc Cs, fcc Cu, antiferromagnetic δ-Mn (lower in r²SCAN+rVV10 than its usual form) and trigonal Se.", "Our list of phases has no other structure of this formula, so none was compared.", "Its gap is called direct or indirect in the zone of the magnetic cell, which is twice as large as the crystal's primitive cell and folds its bands.", "Without a U, the gap in r²SCAN+rVV10 of a compound with moments on an open d shell can be several times too narrow.", "r²SCAN+rVV10 can choose the wrong magnetic order, or give one to a crystal that really has none."], "structure": {"cell": {"a": 6.074, "b": 14.586, "c": 6.013}, "sites": [["Cs", "4g", 0, 0.25, 0.2324], ["Cu", "4c", 0, 0, 0], ["Mn", "4b", 0.25, 0, 0.5], ["Se", "8m", 0, 0.1048, 0.7218]], "relaxed_in": "r²SCAN+rVV10", "before_relaxation": {"source": "a calculated one from the Alexandria database", "space_group": "Cmme", "cell": {"a": 6.439, "b": 14.796, "c": 6.067}, "sites": [["Cs", "4g", 0, 0.25, 0.2336], ["Cu", "4c", 0, 0, 0], ["Mn", "4b", 0.25, 0, 0.5], ["Se", "8m", 0, 0.1031, 0.7187]]}}, "values": {"formation_energy_eV_per_atom": -0.939, "energy_above_hull_meV_per_atom": 24, "cohesive_energy_eV_per_atom": 3.69, "band_gap_eV": 1.86, "gap_is_direct": true, "least_direct_gap_eV": 1.86, "density_g_per_cm3": 5.1, "volume_Å3_per_atom": 26.63, "magnetic_order": "antiferromagnetic", "kind_of_order_is_decided_in_this_method": true, "net_moment_μB_per_formula_unit": 0.0, "dimensions_of_bonding": 3, "is_polar": false, "nearest_neighbours_Å": {"Cu–Se": 2.27, "Mn–Se": 2.53, "Cs–Se": 3.63}, "neighbours": {"Cs": "8 Se (2 at 3.63, 4 at 3.71 and 2 at 3.73 Å) [CsSe₈ cube]", "Cu": "2 Se at 2.27 Å (180° apart)", "Mn": "4 Se at 2.53 Å and 2 Mn at 3.04 Å [MnSe₄ tetrahedron, angles 106 to 116°]", "Se": "1 Cu at 2.27 Å, 2 Mn at 2.53 Å and 4 Cs (1 at 3.63, 2 at 3.71 and 1 at 3.73 Å)"}, "shortest_distances_of_other_pairs_Å": {"Cu–Cu": 3.04, "Cu–Mn": 3.37, "Cs–Cu": 3.9}, "lowest_mixture_of_other_formulas": [{"formula": "Cs2Mn3Se4", "space_group": "Ibam", "share_of_atoms": 0.6, "formation_energy_eV_per_atom": -1.233, "structure_is_from": "the Materials Project"}, {"formula": "CsCu2Se2", "space_group": "I4/mmm", "share_of_atoms": 0.333, "formation_energy_eV_per_atom": -0.67, "structure_is_by_analogy": true}, {"formula": "Cu", "share_of_atoms": 0.067}], "energy_above_that_mixture_meV_per_atom": 24}, "notes_on_the_results": {"notes": ["Through its 4 Se, Mn shares edges with 2 Mn. That count leaves out Cs and Cu."], "on_the_method": {"known_error": "On compounds with a large volume per atom in our tests, it missed measured formation enthalpies by 0.06 eV per atom and volumes by 1.7% on average. Its competing phases and elements may have used any of our builds. Put on one zero, their energies agreed within 0.13 meV per atom in nine of ten, but about one magnetic run in fifty ended in another state."}}, "run_times": {"relaxation_and_ground_state": ["The learned potential PET-OMat, first guess at the structure, which DFT may not use (10 atoms): 6 s on 4 vCPUs (AMD EPYC).", "r²SCAN+rVV10 single point, 13 runs (spin-polarised): from 18 s (10 atoms, 24 k-points, light settings) to 45 s (20 atoms, 16 k-points, light settings) on 4 vCPUs (Intel Xeon), summing to 5.9 min.", "r²SCAN+rVV10 single point, 4 runs (spin-polarised): from 18 s (20 atoms, 18 k-points, light settings) to 32 s (20 atoms, 80 k-points) on 16 vCPUs (Intel Xeon), summing to 96 s.", "r²SCAN+rVV10 relaxation, 3 runs (spin-polarised): from 10 s (10 atoms, 36 k-points, 5 steps) to 33 s (20 atoms, 16 k-points, 6 steps) on 16 vCPUs (Intel Xeon), summing to 62 s.", "r²SCAN+rVV10 single point with band energies, 2 runs (20 atoms, 80 k-points, spin-polarised): 42 s (bands at 4 k-points) and 77 s (bands at 49 k-points) on 16 vCPUs (Intel Xeon).", "Together these used 98 vCPU-minutes."]}}